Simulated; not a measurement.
{"formula": "Sc8Ni2Al", "space_group": "C2/m", "property": "plasma frequency and Fermi velocity", "method": {"name": "r²SCAN", "program": "The DFT code and BoltzTraP2 26.3.1", "known_error": "In our tests on 28 metals, its plasma frequencies missed the measured ones by 13% in the median and were mostly too high, most of all in the magnets Fe and FeSn, at 1.7 and 2.6 times the measured."}, "notes": ["BoltzTraP2 interpolated the bands from 931 irreducible k-points. The sums over the Fermi surface are at 300 K, without spin–orbit coupling. The plasma frequency is Drude's, unscreened. All electrons are taken to have one mean free path λ, which isn't calculated. Correlations that make electrons heavier are left out.", "These are the figures of the magnetic order that is given, and can change much with that order.", "The remaining notes are on the crystal's structure and ground state.", "r²SCAN can give a metal moments that are too large, or that the real one lacks, and can choose the wrong order."], "structure": {"cell": {"a": 16.444, "b": 3.299, "c": 8.665, "beta": 99.84}, "sites": [["Sc", "4i", 0.1605, 0, 0.5129], ["Sc", "4i", 0.1755, 0, 0.8913], ["Sc", "4i", 0.3616, 0, 0.8147], ["Sc", "4i", 0.4732, 0, 0.3105], ["Ni", "4i", 0.2603, 0, 0.277], ["Al", "2a", 0, 0, 0]], "relaxed_in": "r²SCAN", "starting_structure": "a calculated one from the Alexandria database"}, "values": {"plasma_frequency_eV": 1.74, "rms_fermi_velocity_1e5_m_per_s": 1.71, "resistivity_times_mean_free_path_1e-16_ohm_m2": 29.9, "lowest_plasma_frequency_eV": 1.03, "highest_plasma_frequency_eV": 2.6, "resistivity_times_mean_free_path_along_best_axis_1e-16_ohm_m2": 14.5, "resistivity_times_mean_free_path_along_worst_axis_1e-16_ohm_m2": 69.6}, "ground_state": {"method": "r²SCAN", "program": "dft", "energy_above_hull_meV_per_atom": 74, "magnetic_order": "antiferromagnetic"}, "notes_on_the_results": {"notes": ["The plasma frequency is 2.60 eV along b, 1.15 at 3° from a and 1.03 at 3° from the normal to the ab plane, with a root mean square of 1.74. On their own k-mesh, these sums have 0.83 states per eV and atom at the Fermi level.", "The resistivity times λ is 14.5 × 10⁻¹⁶ Ω m² along b, 58.6 at 6° from the normal to the bc plane and 69.6 at 6° from c, with a harmonic mean of 29.9."]}, "run_times": {"this_property": ["r²SCAN single point with band energies, 10 runs (22 atoms, 240 k-points, spin-polarised): from 71 s (bands at 56 k-points) to 4.1 min (bands at 310 k-points) on 16 vCPUs, summing to 25 min.", "BoltzTraP2, band interpolation and Boltzmann transport, 4 runs (22 atoms, 36 bands): from 5 s (56 irreducible k-points) to 12 s (931 irreducible k-points) on 4 vCPUs (AMD EPYC), summing to 29 s.", "Together these used 6.8 vCPU-hours."]}}